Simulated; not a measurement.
{"formula": "TlHg2PuBr8", "space_group": "P-1", "property": "magnetic ground state among collinear orders", "method": {"name": "r²SCAN+rVV10", "program": "dft", "known_error": "On compounds of Ce, Yb and the actinides in our tests, it told rightly whether a magnet has a net moment or is an antiferromagnet in 29 of 41, and gave moments to 30 of 43 that have no magnetic order."}, "notes": ["The moments are spins alone, and a site's is that within a sphere whose radius is about 0.4 of its atom's shortest bond.", "The values with spin–orbit coupling rest on a further run, with no atom moved and the spins started along c. All the others leave it out. A small change in an actinide's spin doesn't show that the coupling matters little.", "A partly filled 5f shell has several states in r²SCAN, and a calculation can end in one that is up to 0.1 eV per atom above the lowest, with another gap and another ranking of the magnetic orders.", "The moments on plutonium are the spins alone, without the orbital moment, which opposes the spin and is usually as large or larger. The real moments on plutonium, and their order, may be quite different, or they may vanish. With five 5f electrons plutonium's real moment is about 1 μB at most, and with six it is zero, so a larger spin here doesn't mean a larger real moment.", "r²SCAN puts the filled 5f levels of plutonium too high and the empty ones too low, so the real gap may be much wider than r²SCAN's, as it was by 1.5 to 2 eV in our tests of three dioxides.", "The ground state's two gaps alone don't show whether spin–orbit coupling has inverted the bands.", "With spin–orbit coupling a gap in r²SCAN+rVV10 is usually too narrow, unless the bands are inverted, so it needn't be nearer the real one than the gap without."], "caution": "Some of these results are doubtful; see the notes after them.", "structure": {"cell": {"a": 6.784, "b": 7.02, "c": 9.643, "alpha": 112.38, "beta": 91.73, "gamma": 104.1}, "sites": [["Tl", "1a", 0, 0, 0], ["Hg", "2i", 0.4783, 0.2323, 0.7987], ["Pu", "1b", 0, 0, 0.5], ["Br", "2i", 0.086, 0.7238, 0.2126], ["Br", "2i", 0.1519, 0.7977, 0.6675], ["Br", "2i", 0.4181, 0.2727, 0.5498], ["Br", "2i", 0.4885, 0.2759, 0.0698]], "relaxed_in": "r²SCAN+rVV10", "starting_structure": "a calculated one from the Alexandria database"}, "values": {"magnetic_order": "ferromagnetic", "kind_of_order_is_decided_in_this_method": false, "net_moment_μB_per_formula_unit": 5.0, "magnetisation_T": 0.14, "site_moments_μB": {"Pu": 4.79}, "with_spin_orbit": {"sizes_of_spin_moments_μB": {"Pu": 4.61}, "net_spin_moment_μB_per_formula_unit": 4.86}, "without_it_on_the_same_k_points": {"sizes_of_spin_moments_μB": {"Pu": 4.79}, "net_spin_moment_μB_per_formula_unit": 5.0}, "list_of_orders": [{"order": "spins opposed in none of the Pu–Pu pairs at 6.78 Å, all at 7.02 Å and all at 9.52 Å", "energy_meV_per_magnetic_atom": -0.8}, {"order": "spins opposed in none of the Pu–Pu pairs at 6.78 Å, none at 7.02 Å and all at 9.52 Å", "energy_meV_per_magnetic_atom": -0.5}, {"order": "spins opposed in none of the Pu–Pu pairs at 6.78 Å, all at 7.02 Å and none at 9.52 Å", "energy_meV_per_magnetic_atom": -0.2}, {"order": "spins opposed in all of the Pu–Pu pairs at 6.78 Å, none at 7.02 Å and none at 9.52 Å", "energy_meV_per_magnetic_atom": -0.2}, {"order": "parallel spins", "energy_meV_per_magnetic_atom": 0}]}, "ground_state": {"method": "r²SCAN+rVV10", "program": "dft", "energy_above_hull_meV_per_atom": 72}, "notes_on_the_results": {"notes": ["By their coarse meshes of k-points, the list's energies can be several meV off.", "The crystal's relaxation moved far from the starting structure.", "The magnetic order is undecided, since the lowest states are too close to rank with confidence. One of them has opposed spins and no net moment, and the values are for another.", "This is the lowest state found from 13 collinear starts. The list's distances and energies, per Pu, are from rougher runs with fewer k-points, on the structure relaxed from parallel spins. With the full k-points, and relaxed only where that promised a gain, the best other state lies within 0.1 meV per Pu of it. The list leaves out further states, from +0.9 up."]}}